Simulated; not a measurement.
{"formula": "Sr2TaVO6", "space_group": "P2_1/c", "property": "orbital make-up of the electronic states", "method": {"name": "r²SCAN+U (U = 1 eV on V), with Löwdin's projections of the states", "program": "our DFT code", "known_error": "In our tests on eleven compounds of Cr to Ni, VASP's U, which acts on other orbitals than our DFT code's, gave the d states 1 to 9 points more of the valence edge, in one made the lowest empty state another band's, and moved the d states' centre up by up to 0.4 eV and the anion's p down by up to 0.6 in the five where those were compared, while another choice of orbitals often changes a share by 10 to 60% of itself."}, "notes": ["Our DFT code projects the states on free atoms' orbitals, made orthogonal by Löwdin's method, and our own script averages over energy, so counts and shares are approximate.", "A shell's centre is the mean energy of the middle 80% of its filled states, over all its element's atoms, and its marks are the means around their 10% and 90% points. Its count includes its share of the bonds, so a formally empty shell has one too.", "What a shell has below the lowest energy that is counted, as in the 2s bands of N, O and F, is left out, so its count can be short.", "Energies are from the valence-band top, and states are counted down to −12 eV. A shell may have gaps between its marks, so its centre is a mean and needn't be a level. Weight in a distant band can pull a mark far out, and the centre too.", "The U lowers the filled states of the shell that it acts on and raises the empty ones, so these figures depend on its size.", "The shares of the highest filled and the lowest empty state are means over any states that are degenerate with them. Those within 0.3 eV can differ, since a flatter band nearby can outweigh that state.", "The rest of the states lies in shells that aren't named, such as most elements' outer s, or in no orbital, as between the atoms. Most metals' empty p shells aren't projected on, so their neighbours' counts and shares take in part of that weight.", "The empty d shell of Sr is projected on for the shares, and not for the counts.", "The d shell of Sr is wide enough to take in part of the neighbours' states, so its weight in the filled states can be too high.", "These states are calculated without spin–orbit coupling, which would split Ta 5d.", "The remaining notes are on the crystal's structure and ground state.", "The crystal's structure is within 0.1 Å of space group C2/m.", "In our tests on oxides, the gap in r²SCAN with a U missed measured ones by 0.5 eV on average, and was about as often too wide as too narrow.", "r²SCAN+U can choose the wrong magnetic order, or give one to a crystal that really has none."], "caution": "The crystal's structure or ground state is in some doubt; see the notes after the results.", "values": {"filled_shells": {"Ta 5d": {"electrons_per_atom": 2.4, "centre_eV": -5.47, "lower_mark_eV": -6.3, "upper_mark_eV": -3.6}, "V 3d": {"electrons_per_atom": 3.1, "centre_eV": -2.45, "lower_mark_eV": -5.9, "upper_mark_eV": -0.1}, "O 2p": {"electrons_per_atom": 5.1, "centre_eV": -4.02, "lower_mark_eV": -6.0, "upper_mark_eV": -2.4}}, "shares_within_0.3_eV_of_the_valence_band_top_percent": {"V 3d": 73, "O 2p": 20, "Ta 5d": 4, "Sr 4d": 2, "the rest": 1}, "shares_within_0.3_eV_of_the_conduction_band_bottom_percent": {"V 3d": 72, "Ta 5d": 17, "O 2p": 9, "Sr 4d": 2, "the rest": 1}, "shares_of_the_highest_filled_state_percent": {"V 3d": 75, "O 2p": 20, "Sr 4d": 2, "the rest": 2}, "shares_of_the_lowest_empty_state_percent": {"V 3d": 69, "Ta 5d": 23, "O 2p": 6, "Sr 4d": 2, "the rest": 1}}, "structure": {"cell": {"a": 5.644, "b": 5.622, "c": 9.671, "beta": 125.68}, "sites": [["Sr", "4e", 0.2485, 0.0012, 0.7503], ["Ta", "2a", 0, 0, 0], ["V", "2d", 0.5, 0, 0.5], ["O", "4e", 0.2201, 0.2531, 0.4769], ["O", "4e", 0.2293, 0.7488, 0.4781], ["O", "4e", 0.2937, 0.0007, 0.2504]], "relaxed_in": "r²SCAN+U (U = 1 eV on V)", "starting_structure": "a calculated one from the Alexandria database"}, "ground_state": {"method": "r²SCAN+U", "program": "our DFT code", "energy_above_hull_meV_per_atom": 0, "magnetic_order": "antiferromagnetic"}, "notes_on_the_results": {"notes": ["The remaining notes are on the crystal's structure and ground state.", "In its magnetic order, a distortion strains the crystal by up to 0.3% and shifts atoms by up to 0.07 Å, which is averaged out in the structure that is given.", "The electrons with a U may settle in several states, and this is the lowest that a search found in this cell."]}, "run_times": {"this_property": ["Our DFT code, r²SCAN+U single point with density of states, 2 runs (40 atoms, 4×4×4 k-mesh, 7×7×7 k-mesh for the density of states, spin-polarised): 3.8 to 3.9 min each on 16 vCPUs (AMD EPYC).", "Of these, the runs added for the analysis of the shells (methods run: r²SCAN+U) used 63 vCPU-minutes.", "Of these, the runs added for the analysis of the band edges (methods run: r²SCAN+U) used 60 vCPU-minutes.", "A calculation may also rest on runs that weren't added for it."]}}